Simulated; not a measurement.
{"material": "Pnma Co₂Si(001) on Ibam V₆Si₅(010)", "family": "joints between two conductors", "design": {"substrate": "V6Si5", "film": "Co2Si", "fit": 1}, "method": "One abrupt interface between two stoichiometric slabs in vacuum, at 0 K, with the film strained to the substrate. Indices are on the axes of each space group's standard setting. Each crystal was relaxed beforehand in r²SCAN+rVV10 in VASP. The learned potential PET-MAD ranked its faces and endings, and with D3 chose the arrangement, and but for magnetic metals and some other magnets set the film's thinning and inner displacements and each slab's far face, which DFT holds as they are. r²SCAN+rVV10 in our DFT code (PAW, 480 eV, dipole correction) relaxed up to 6 Å on each side of the interface, and the same atoms of each slab alone, for up to three pairs of endings. The values are those of the pair with the highest work of separation less the cost of its two cuts, which is the potential's less what the bare slabs gain in DFT.", "check_against_measurements": {"summary": "The works were compared with published values for 30 pairs. The 6 pairs of solid elements, whose values rest on estimated surface energies, were 0.27 J/m² off (root mean square), but the 24 of a metal on a carbide, nitride or boride, mostly measured as liquid drops and then raised by 28% (the median by which the solid metals' calculated surface energies exceed their liquids' measured surface tensions), were 1.3 J/m² too high on average, and their differences hardly beat predicting none (1.15 against 1.26 J/m²). The work functions of 41 faces, nearly all of elements, were 0.31 eV off, and 0.11 eV too low on average. Works between other compounds, and the distance, are unchecked. About a fifth of the library was added after this comparison: most of its magnets, ordered alloys and semimetals, every crystal of over 24 atoms, and those with Pr, Nd or a noble gas.", "properties": {"work of separation": {"bar": "missed, with an error in a change of 1.18 J/m², against a bar of 0.45 and 1.44 for predicting no change", "least_change_taken_as_resolved": "1.45 J/m²"}, "contact potential": {"bar": "missed, with an error in a change of 0.41 eV, against a bar of 0.30 and 0.82 for predicting no change", "least_change_taken_as_resolved": "0.45 eV"}}}, "warnings": ["Co₂Si is taken to have no magnetic order, and so has no spin here, whether or not r²SCAN would give it a moment.", "Nothing tests how far the two crystals would react in time, or whether this interface could be grown. Other faces, endings or oxygen contents can give very different values."], "substrate": {"formula": "V6Si5", "space_group": "Ibam", "lattice_lengths_A": [7.438, 15.801, 4.793], "face": "(010)", "cells_in_the_ending": 1, "outer_planes_before_relaxing": "V₂Si₂, V₂ at 1.3 Å, V₂ at 2.0 Å, Si₂ at 2.4 Å", "on_the_relaxed_bare_face": "each element's outermost atom lies at a depth of 0.0 Å for Si and 0.3 Å for V", "bare_work_function_eV": 4.3}, "film": {"formula": "Co2Si", "space_group": "Pnma", "lattice_lengths_A": [4.798, 3.659, 6.982], "face": "(001)", "cells_in_the_ending": 1, "outer_planes_before_relaxing": "CoSi, Co at 1.1 Å, Co at 1.5 Å, CoSi at 2.4 Å", "on_the_relaxed_bare_face": "each element's outermost atom lies at a depth of 0.0 Å for Co and 0.2 Å for Si", "note": "The lattice lengths are the unstrained crystal's, and the bare levels the strained film's.", "bare_work_function_eV": 4.84}, "fit": "2 cells of Co₂Si(001) on 1 of V₆Si₅(010), with [100] along [001], in 35.7 Å² and 92 atoms; the film is strained by +1.6% and −0.1% in the plane and −0.5% along its normal", "values": {"work_of_separation_J_per_m2": 4.79, "shortest_distance_across_A": 2.15, "contact_potential_eV": 0.54}, "standard_errors": {}, "definitions": {"work_of_separation_J_per_m2": "The energy to part the interface into two relaxed slabs, with the film still strained.", "shortest_distance_across_A": "The shortest distance between an atom of the substrate and one of the film.", "contact_potential_eV": "The film's work function less the substrate's, on the bare faces that join."}, "search": ["the learned potential PET-MAD, with D3's dispersion, relaxed 30 placings of 3 pairs of endings, and has a work of separation of 5.35 J/m² for this one", "V₆Si₅ ends, before relaxing and in one cell of its face, in V₂Si₂, V₂ at 1.3 Å, V₂ at 2.0 Å, Si₂ at 2.4 Å", "Co₂Si ends, before relaxing and in one cell of its face, in CoSi, Co at 1.1 Å, Co at 1.5 Å, CoSi at 2.4 Å"], "other_endings": ["in the same DFT with V₆Si₅ ending in Si, V₂Si₂ at 1.0 Å, V₂ at 2.3 Å, V₂ at 3.0 Å (the cut goes through a plane of Si₂, and leaves it partly filled, with Si), which ranks 0.62 J/m² behind: contact potential +0.03 eV and work of separation 4.15 J/m², with a bare work function of 4.82 eV for V₆Si₅ and Co–Si nearest across (its joined cell's furthest atom, of Si, moved 0.59 Å)", "in the same DFT with V₆Si₅ ending in Si₂, V₂Si₂ at 1.0 Å, V₂ at 2.3 Å, V₂ at 3.0 Å, which ranks 0.80 J/m² behind: contact potential +0.01 eV and work of separation 4.05 J/m², with a bare work function of 4.83 eV for V₆Si₅ and Co–Si nearest across (its joined cell's furthest atom, of Si, moved 0.39 Å)"], "bonding": "shortest distance across 2.15 Å (Co–Si, the film's atom first); contacts within 1.17 times their covalent radii and 0.7 Å of both atoms' shortest: Co–Si 14.0 per nm² at 2.15–2.39 Å, Si–Si 5.6 per nm² at 2.36–2.38 Å, Co–V 22.4 per nm² at 2.40–2.83 Å, Si–V 16.8 per nm² at 2.53–2.96 Å", "structure": {"cell_A": [[4.793, 0.0, 0.0], [0.0, 7.438, 0.0], [0.0, 0.0, 43.2]], "symbols": "Si Si Si Si V V V V V V Si Si Si Si V V V V V V Si Si Si Si Si Si V V V V V V Si Si Si Si V V V V V V Si Si Co Si Co Co Si Co Co Si Co Co Si Co Co Si Co Co Si Co Co Si Co Co Si Co Co Si Co Co Si Co Co Si Co Co Si Co Co Si Co Co Si Co Co Si Co Co Si Co", "substrate_atoms": 44, "positions_from_the_learned_potential_A": [[1.2, 7.43, 7.45], [3.59, 7.44, 7.44], [0.01, 2.9, 7.95], [2.38, 4.53, 7.95], [4.79, 5.48, 8.15], [2.4, 1.95, 8.15], [2.4, 6.52, 9.52], [0.0, 0.92, 9.51], [1.2, 3.72, 10.03], [3.6, 3.72, 10.02], [2.4, 1.53, 10.51], [4.79, 5.91, 10.51], [0.0, 2.24, 11.65], [2.4, 5.19, 11.65], [1.2, 0.0, 12.03], [3.6, 0.0, 12.03], [0.0, 4.57, 12.76], [2.4, 2.87, 12.76], [2.4, 5.6, 13.99], [4.79, 1.84, 13.99], [2.4, 0.67, 14.02], [0.0, 6.77, 14.02], [3.59, 3.72, 15.02], [1.2, 3.72, 15.02], [2.4, 6.77, 16.02], [0.0, 0.67, 16.02], [2.4, 1.84, 16.05], [0.0, 5.6, 16.05], [0.01, 2.88, 17.24], [2.4, 4.58, 17.27], [3.59, 7.43, 18.0], [1.2, 7.43, 18.0], [4.78, 5.2, 18.43], [2.41, 2.26, 18.4], [2.41, 5.87, 19.53], [4.78, 1.58, 19.45], [3.59, 3.71, 20.12], [1.22, 3.7, 20.04], [2.34, 0.75, 20.44], [4.79, 6.78, 20.5], [0.04, 2.03, 21.79], [2.45, 5.66, 21.96], [0.07, 4.87, 21.84], [2.45, 2.28, 22.17], [1.65, 5.7, 35.76], [3.98, 5.7, 35.62], [0.44, 0.12, 34.87], [2.88, 0.12, 34.51], [1.77, 5.7, 33.59], [4.24, 5.7, 33.34], [1.09, 0.12, 32.5], [3.59, 0.12, 32.24], [2.51, 5.7, 31.41], [0.11, 5.7, 30.98], [1.23, 0.12, 30.21], [3.5, 0.12, 29.94], [1.85, 5.7, 29.03], [4.12, 5.7, 28.76], [0.46, 0.12, 27.97], [2.86, 0.12, 27.53], [1.74, 5.72, 26.76], [4.26, 5.72, 26.46], [1.14, 0.11, 25.53], [3.65, 0.12, 25.25], [2.52, 5.73, 24.48], [0.13, 5.78, 23.98], [1.2, 0.15, 23.1], [3.5, 0.21, 22.86], [1.65, 1.98, 35.76], [3.98, 1.98, 35.62], [0.44, 3.84, 34.87], [2.88, 3.84, 34.51], [1.77, 1.98, 33.59], [4.24, 1.98, 33.34], [1.09, 3.84, 32.5], [3.59, 3.84, 32.24], [2.51, 1.98, 31.41], [0.11, 1.98, 30.98], [1.23, 3.84, 30.21], [3.5, 3.84, 29.94], [1.85, 1.98, 29.03], [4.12, 1.98, 28.76], [0.44, 3.84, 28.01], [2.83, 3.85, 27.57], [1.72, 1.96, 26.76], [4.23, 1.96, 26.51], [1.09, 3.84, 25.68], [3.59, 3.85, 25.42], [2.5, 1.97, 24.53], [0.13, 1.93, 24.15], [1.3, 3.83, 23.54], [3.55, 3.81, 23.19]], "relaxed_positions_A": [[1.2, 7.43, 7.45], [3.59, 7.44, 7.44], [0.01, 2.9, 7.95], [2.38, 4.53, 7.95], [4.79, 5.48, 8.15], [2.4, 1.95, 8.15], [2.4, 6.52, 9.52], [0.0, 0.92, 9.51], [1.2, 3.72, 10.03], [3.6, 3.72, 10.02], [2.4, 1.53, 10.51], [4.79, 5.91, 10.51], [0.0, 2.24, 11.65], [2.4, 5.19, 11.65], [1.2, 0.0, 12.03], [3.6, 0.0, 12.03], [0.0, 4.57, 12.76], [2.4, 2.87, 12.76], [2.4, 5.6, 13.99], [4.79, 1.84, 13.99], [2.4, 0.67, 14.02], [0.0, 6.77, 14.02], [3.59, 3.72, 15.02], [1.2, 3.72, 15.02], [2.4, 6.77, 16.02], [0.0, 0.67, 16.02], [2.4, 1.84, 16.05], [0.0, 5.6, 16.05], [-0.0, 2.88, 17.24], [2.4, 4.59, 17.28], [3.58, 7.44, 18.0], [1.2, 7.43, 18.0], [4.79, 5.2, 18.44], [2.39, 2.27, 18.42], [2.39, 5.88, 19.54], [4.77, 1.58, 19.44], [3.59, 3.72, 20.14], [1.19, 3.7, 20.09], [2.32, 0.76, 20.46], [4.77, 6.79, 20.52], [0.03, 1.98, 21.77], [2.41, 5.66, 21.95], [0.03, 4.93, 21.9], [2.45, 2.23, 22.24], [1.69, 5.68, 35.84], [4.02, 5.69, 35.7], [0.49, 0.11, 34.95], [2.92, 0.11, 34.59], [1.82, 5.69, 33.67], [4.28, 5.69, 33.42], [1.13, 0.11, 32.58], [3.64, 0.11, 32.32], [2.55, 5.69, 31.49], [0.15, 5.69, 31.06], [1.27, 0.11, 30.29], [3.55, 0.11, 30.02], [1.89, 5.69, 29.11], [4.16, 5.69, 28.84], [0.52, 0.11, 28.04], [2.92, 0.11, 27.6], [1.78, 5.71, 26.83], [4.3, 5.71, 26.54], [1.19, 0.09, 25.59], [3.7, 0.11, 25.3], [2.54, 5.71, 24.53], [0.17, 5.76, 24.05], [1.2, 0.12, 23.11], [3.51, 0.2, 22.91], [1.69, 1.97, 35.84], [4.02, 1.97, 35.7], [0.49, 3.83, 34.95], [2.92, 3.83, 34.59], [1.82, 1.97, 33.67], [4.28, 1.97, 33.42], [1.13, 3.83, 32.58], [3.64, 3.83, 32.32], [2.55, 1.97, 31.49], [0.15, 1.97, 31.06], [1.27, 3.83, 30.29], [3.55, 3.82, 30.02], [1.89, 1.97, 29.11], [4.16, 1.97, 28.84], [0.5, 3.83, 28.07], [2.9, 3.83, 27.63], [1.76, 1.95, 26.82], [4.29, 1.95, 26.56], [1.16, 3.84, 25.73], [3.66, 3.84, 25.45], [2.54, 1.95, 24.59], [0.19, 1.93, 24.16], [1.31, 3.85, 23.56], [3.56, 3.79, 23.22]], "largest_force_eV_per_A": 0.024}, "notes_on_the_results": {"warnings": ["Co₂Si relaxed to a volume 6% under that of the measured structure from which it started."]}, "run_times": ["structure search with the learned potential PET-MAD and D3 (92 atoms): 140 s on 16 vCPUs (Intel Xeon).", "r²SCAN+rVV10 relaxation of a slab in our DFT code, 7 runs (44 to 92 atoms): 40 to 268 s each on 16 vCPUs (AMD EPYC, Intel Xeon).", "r²SCAN+rVV10 single point of a slab in our DFT code, 7 runs (44 to 92 atoms): 30 to 252 s each on 16 vCPUs (AMD EPYC, Intel Xeon)."]}